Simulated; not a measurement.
{"formula": "RbMgPuBr6", "space_group": "P-31c", "property": "refractive index and optical absorption", "method": {"name": "r²SCAN+rVV10 by independent particles, moved to HSE06's gap, without excitons, local fields, phonons or spin–orbit coupling", "program": "dft", "known_error": "We have no test on magnets, and in our tests on 54 other crystals with direct gaps over 1.2 eV, it missed the refractive index measured below the gap by 3% on average."}, "notes": ["Spin–orbit coupling, which is left out, splits a partly filled f shell, and may change the gap and this spectrum markedly.", "The onsets share the error of HSE06's gap. We have no test on such magnets, and in our tests on four magnetic dioxides of actinides HSE06 missed the measured gap by 0.3 eV on average.", "The remaining notes are on the crystal's structure and ground state.", "A partly filled 5f shell has several states in r²SCAN, and a calculation can end in one that is up to 0.1 eV per atom above the lowest, with another gap and another ranking of the magnetic orders.", "r²SCAN puts the filled 5f levels of plutonium too high and the empty ones too low, so the real gap may be much wider than r²SCAN's, as it was by 1.5 to 2 eV in our tests of three dioxides.", "With spin–orbit coupling a gap in r²SCAN+rVV10 is usually too narrow, so it needn't be nearer the real one than the gap without.", "r²SCAN+rVV10 can choose the wrong magnetic order, or give one to a crystal that really has none."], "caution": "Some of these results are doubtful; see the notes after them.", "structure": {"cell": {"a": 7.233, "c": 14.37}, "sites": [["Rb", "2b", 0, 0, 0], ["Mg", "2c", "1/3", "2/3", 0.25], ["Pu", "2d", "2/3", "1/3", 0.25], ["Br", "12i", 0.0205, 0.3823, 0.1399]], "relaxed_in": "r²SCAN+rVV10", "starting_structure": "a calculated one from the Alexandria database"}, "values": {"refractive_index_at_long_wavelengths": 1.68, "electronic_permittivity": 2.81, "refractive_index_at_589_nm": 1.7, "refractive_index_at_589_nm_by_polarisation": {"across c": 1.71, "along c": 1.68}, "birefringence_at_long_wavelengths": 0.03, "birefringence_at_589_nm": 0.034, "abbe_number": 44, "onset_of_direct_absorption_at_1_per_μm_eV": 5.38, "onset_above_band_gap_eV": 1.98, "onset_of_direct_absorption_at_10_per_μm_eV": 5.93, "direct_absorption_at_589_nm_per_μm": 0, "efficiency_of_an_ideal_solar_cell_0.5_μm_thick_by_direct_absorption_percent": 0.2}, "ground_state": {"method": "r²SCAN+rVV10", "program": "dft", "energy_above_hull_meV_per_atom": 50, "magnetic_order": "ferromagnetic", "kind_of_order_is_decided_in_this_method": false}, "notes_on_the_results": {"notes": ["Every transition is moved up by 2.38 eV, which makes the least direct gap 3.45 eV, as in HSE06. The band gap in HSE06 is 3.41 eV, and without phonons nothing is absorbed between the two.", "The transition across r²SCAN+rVV10's least direct gap, at M, is forbidden or nearly so: its Kane energy 2|p|²/m is under 0.01 eV. No transition at that point up to 3.0 eV higher has a mean Kane energy of 1 eV.", "Direct absorption that is under 1 per μm, but can still matter in a thick piece, begins at the least direct gap of 3.45 eV.", "Some polarisation reaches 1 per μm at 3.77 eV, but from 3.84 to 5.36 eV none does, and only at 5.42 eV do they all. By axis, it is first reached at 5.38 eV across c and 5.40 eV along c. In between, the strongest absorption falls back to 0.00 per μm, at 4.60 eV.", "Up to 10 eV, the mean ε₂, smoothed by 0.1 eV, has peaks of 0.92 at 6.1 eV and 2.6 at 8.4 eV.", "The shift exceeds the gap that it corrects, so the strength of the absorption near the edge is uncertain. Where that absorption is strong, the index is uncertain too, even at long wavelengths. In a magnet one shift for all transitions is crude, and those within an ion's own shell, which colour many such crystals, are missing. Its magnetic order, with its orbitals, has less symmetry than the given structure, and so adds to any difference between polarisations. Domains, or warmth, would average that part out. With Pu, spin–orbit coupling could lower the edge by anything from almost nothing to about 1.2 eV, and no value from this spectrum is corrected for that. If p, d or f levels of Pu form a band edge, spin–orbit coupling mixes them, which can brighten a weak or forbidden transition, though not one that parity forbids, and can shrink the spread between polarisations. r²SCAN+rVV10 misplaces the f levels of Pu, so the transitions from or to them are unreliable.", "The order of its spins splits polarisations that the given structure makes alike, so the spread of the onsets is unsure, and the birefringence may owe something to that order.", "A weaker band lies below the main absorption, and the onset at 1 per μm may be either's.", "The remaining notes are on the crystal's structure and ground state.", "The ground state's moments on plutonium are the spins alone, without the orbital moments that spin–orbit coupling brings. The real moments on plutonium, and their order, may be quite different, or they may vanish.", "The magnetic order is undecided, since the lowest states are too close to rank with confidence.", "A distortion to a lower symmetry strains the crystal by up to 0.2% and shifts atoms by up to 0.02 Å, which is averaged out in the structure that is given."]}, "run_times": {"this_property": ["HSE06 single point with band energies, 2 runs (18 atoms, 12 k-points, bands at 3 k-points, spin-polarised): 6.1 to 6.3 min each on 32 vCPUs (Intel Xeon).", "PBEsol+U single point, 2 runs (18 atoms, 4 k-points, spin-polarised): 15 s to 3.6 min each on 4 vCPUs (Intel Xeon).", "PBEsol+U search for the lowest filling of the orbitals (18 atoms, 4 k-points, spin-polarised, light settings): 5.2 min on 4 vCPUs (Intel Xeon).", "r²SCAN+rVV10 single point with independent-particle optics, 2 runs (18 atoms, 60 k-points, spin-polarised): 2.9 min (1 k-point for the optics, 55 empty bands) and 30 min (134 empty bands, k·p interpolation between the k-points) on 16 vCPUs (Intel Xeon).", "Together these used 16 vCPU-hours."]}}